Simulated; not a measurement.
{"material": "amorphous Ta₈₅La₁₅ oxide", "family": "optical oxide films and glasses", "design": {"base": "Ta", "second": "La", "second_percent": 15, "third": null, "third_percent": 0, "fourth": null, "fourth_percent": 0}, "nominal_atomic_percent": {"La": 4.48, "O": 70.15, "Ta": 25.37}, "method": "One cell of this glass, which learned potentials quenched from the melt and DFT then relaxed. One cell's values scatter about the glass's. Springs kept the hot anions from pairing. So fast a quench leaves more disorder than a real glass has, and the composition may really crystallise or unmix. VASP then calculated the cells in r²SCAN+rVV10 at one k-point, without spin. A cell counts as relaxed if no force is over 0.15 eV/Å. A learned potential proposes how the ions follow a strain or a field, and directions in which it slides are pinned. That can leave one cell's modulus a fifth too high. The moduli are Voigt's averages, an upper bound. Neighbours are counted within 1.32 times the cation's usual distance to its three nearest anions, and their means are over the cations. The mean bond length averages each kind of bond's median. The formation energy is from the elements' crystals and molecules, whose runs had their own cutoff and k-meshes, with no correction. The electrons' responses are plain r²SCAN's. The spectrum is of independent electrons on a finer mesh, with the empty bands raised by HSE06's shift. Tauc's line is fitted where α is 30,000 to 200,000 per cm, and no gap is given where it ends well below the cells' lowest transitions. The index is at 633 nm, from ε∞ in a finite field, with that spectrum's dispersion.", "check_against_measurements": {"summary": "Against measurements on dense films and bulk glasses of oxides and oxynitrides, this method's mean error, and its root-mean-square error in a change, were: density 1% low and 5% (45 cases); Young's modulus 18% low and 21% (29 cases); index 1% high and 3% (34 cases); dielectric constant κ 3% low and 37% (76 cases); Tauc gap 13% low and 23% (31 cases, and 1 with no value). Over amorphous materials of all sorts, they were 1% high and 2% for 50 bond lengths, and 1% high and 13% for 53 coordination numbers. No formation energy or thermal conductivity was compared.", "properties": {"density": {"bar": "met", "least_change_taken_as_resolved": "12%"}, "Young's modulus": {"bar": "missed, with an error in a change of 21% (23% among films), against a bar of 11% and 64% for predicting no change", "least_change_taken_as_resolved": "26%"}, "refractive index": {"bar": "missed, with an error in a change of 4.1% among films, against a bar of 3.5% and 19% for predicting no change", "least_change_taken_as_resolved": "7%"}, "dielectric constant κ": {"bar": "missed, with an error in a change of 37% (45% among films), against a bar of 15% and 90% for predicting no change", "least_change_taken_as_resolved": "57%"}, "Tauc gap": {"bar": "missed, with an error in a change of 23%, against a bar of 9% and 39% for predicting no change", "least_change_taken_as_resolved": "26%"}, "mean bond length": {"bar": "missed, with an error in a change of 2.7% among films, against a bar of 2% and 22% for predicting no change", "least_change_taken_as_resolved": "4%"}, "mean coordination number": {"bar": "missed, with an error in a change of 13% (15% among films), against a bar of 10% and 69% for predicting no change", "least_change_taken_as_resolved": "17%"}}}, "atoms_in_the_cell": {"La": 5, "O": 70, "Ta": 25}, "density_g_per_cm3": 7.485, "youngs_modulus_gpa": 79.81, "mean_coordination": 5.9, "mean_bond_length_angstrom": 2.077, "formation_energy_ev_per_atom": -3.161, "bulk_modulus_gpa": 60.999, "shear_modulus_gpa": 31.129, "failures": [], "structure_from_the_learned_potential": {"cubic_cell_side_angstrom": 11.286, "positions_angstrom": {"La": [[5.447, 11.053, 3.718], [5.79, 6.125, 2.394], [7.854, 2.506, 6.048], [3.333, 2.743, 2.259], [8.485, 0.769, 10.552]], "O": [[1.199, 0.569, 9.674], [4.235, 7.782, 2.301], [9.837, 4.063, 4.731], [5.927, 9.561, 8.713], [5.704, 8.001, 10.728], [10.13, 7.818, 7.568], [1.57, 0.335, 6.04], [5.785, 9.58, 5.936], [0.703, 3.894, 9.665], [0.281, 0.082, 3.58], [3.297, 3.296, 4.689], [7.269, 9.978, 2.765], [10.344, 7.499, 10.869], [8.232, 7.948, 9.248], [2.929, 0.817, 3.892], [10.499, 2.231, 10.645], [3.713, 10.841, 9.868], [3.569, 9.698, 4.679], [10.887, 5.183, 0.75], [5.269, 1.228, 8.614], [9.716, 1.329, 5.401], [4.269, 10.091, 1.273], [4.638, 0.918, 5.934], [6.629, 5.681, 9.2], [1.593, 6.362, 9.771], [7.052, 1.795, 3.976], [3.084, 8.64, 10.793], [8.196, 2.924, 9.22], [0.923, 8.955, 5.213], [7.542, 7.176, 3.809], [1.069, 5.588, 7.1], [3.412, 7.239, 5.056], [1.845, 6.889, 1.215], [7.221, 0.426, 6.931], [1.014, 9.969, 0.31], [9.254, 4.989, 10.148], [7.609, 5.207, 5.884], [5.299, 5.273, 4.699], [0.811, 2.728, 6.027], [3.098, 2.48, 7.504], [1.24, 1.276, 1.147], [2.004, 3.834, 0.616], [5.389, 3.921, 1.916], [7.713, 2.744, 0.645], [3.448, 5.229, 2.825], [6.489, 10.961, 11.078], [10.249, 9.255, 2.274], [5.824, 3.63, 7.31], [0.806, 9.029, 8.925], [10.532, 10.323, 6.761], [3.668, 10.086, 7.302], [3.685, 4.723, 9.112], [7.612, 4.369, 3.231], [9.545, 6.182, 2.537], [10.29, 1.75, 8.105], [9.778, 0.38, 1.183], [3.092, 2.238, 10.295], [5.641, 3.367, 10.317], [9.654, 10.228, 9.71], [5.337, 1.445, 2.096], [10.098, 4.269, 7.403], [5.722, 7.192, 7.192], [1.285, 5.103, 4.545], [10.182, 6.618, 5.222], [7.478, 5.443, 0.564], [9.162, 9.088, 4.721], [1.808, 9.585, 2.631], [3.252, 7.602, 7.787], [8.192, 7.842, 1.163], [3.733, 5.207, 6.631]], "Ta": [[8.726, 5.592, 4.23], [2.87, 8.548, 1.428], [0.063, 4.445, 5.848], [2.955, 1.807, 5.772], [5.774, 5.306, 6.519], [1.839, 10.467, 4.369], [4.17, 8.636, 6.267], [5.049, 9.906, 10.844], [7.279, 4.22, 10.336], [10.208, 8.569, 9.315], [10.488, 8.492, 5.839], [2.566, 5.939, 8.153], [10.942, 0.852, 6.6], [1.921, 10.101, 9.963], [1.147, 2.143, 10.788], [5.574, 11.08, 7.416], [11.226, 10.808, 1.799], [8.493, 8.68, 2.886], [3.173, 5.421, 4.622], [10.157, 3.557, 9.14], [6.479, 7.646, 9.046], [9.244, 6.292, 0.65], [4.276, 2.854, 9.027], [6.767, 2.731, 2.306], [1.276, 5.485, 0.119]]}}, "structure_relaxed_by_dft": {"cubic_cell_side_angstrom": 11.203, "positions_angstrom": {"La": [[5.431, 11.002, 3.73], [5.757, 6.11, 2.342], [7.853, 2.534, 6.098], [3.332, 2.709, 2.212], [8.431, 0.749, 10.395]], "O": [[1.215, 0.559, 9.529], [4.146, 7.708, 2.29], [9.702, 3.976, 4.645], [5.903, 9.495, 8.704], [5.658, 7.884, 10.696], [9.976, 7.683, 7.529], [1.578, 0.292, 6.005], [5.748, 9.553, 5.943], [0.718, 3.885, 9.564], [0.266, 0.073, 3.552], [3.301, 3.287, 4.654], [7.273, 9.949, 2.806], [10.339, 7.451, 10.859], [8.195, 7.842, 9.323], [2.912, 0.822, 3.862], [10.419, 2.211, 10.508], [3.744, 10.807, 9.858], [3.571, 9.638, 4.652], [10.721, 5.082, 0.818], [5.246, 1.238, 8.614], [9.603, 1.252, 5.301], [4.225, 10.015, 1.299], [4.612, 0.925, 5.945], [6.567, 5.607, 9.005], [1.445, 6.364, 9.689], [6.98, 1.861, 4.004], [3.1, 8.547, 10.654], [8.12, 2.913, 9.086], [1.004, 8.823, 5.207], [7.429, 7.136, 3.818], [1.035, 5.545, 7.011], [3.361, 7.197, 5.058], [1.78, 6.822, 1.197], [7.229, 0.433, 6.997], [1.062, 9.879, 0.229], [9.192, 4.992, 10.037], [7.54, 5.161, 5.864], [5.264, 5.248, 4.696], [0.78, 2.683, 5.914], [3.027, 2.488, 7.469], [1.232, 1.216, 1.116], [1.907, 3.779, 0.639], [5.373, 3.888, 1.901], [7.686, 2.752, 0.59], [3.441, 5.193, 2.77], [6.515, 10.848, 11.08], [10.189, 9.176, 2.192], [5.725, 3.586, 7.328], [0.817, 8.929, 8.765], [10.485, 10.207, 6.693], [3.596, 10.016, 7.336], [3.607, 4.726, 9.124], [7.593, 4.392, 3.129], [9.478, 6.315, 2.556], [10.174, 1.744, 7.981], [9.718, 0.386, 1.123], [3.085, 2.224, 10.247], [5.557, 3.399, 10.292], [9.611, 10.141, 9.584], [5.346, 1.419, 2.056], [9.987, 4.228, 7.29], [5.656, 7.199, 7.138], [1.284, 5.035, 4.43], [10.175, 6.433, 5.233], [7.394, 5.436, 0.512], [9.172, 8.913, 4.685], [1.762, 9.513, 2.589], [3.206, 7.555, 7.777], [8.041, 7.813, 1.133], [3.695, 5.175, 6.614]], "Ta": [[8.642, 5.59, 4.222], [2.808, 8.47, 1.368], [0.019, 4.464, 5.713], [2.911, 1.801, 5.73], [5.712, 5.284, 6.544], [1.829, 10.366, 4.33], [4.12, 8.576, 6.266], [5.054, 9.819, 10.811], [7.219, 4.182, 10.241], [10.175, 8.471, 9.253], [10.478, 8.413, 5.856], [2.489, 5.899, 8.127], [10.866, 0.865, 6.49], [1.979, 10.01, 9.779], [1.151, 2.113, 10.68], [5.555, 11.013, 7.393], [11.181, 10.745, 1.741], [8.464, 8.605, 2.853], [3.179, 5.378, 4.576], [10.078, 3.564, 9.04], [6.438, 7.581, 9.014], [9.156, 6.29, 0.645], [4.25, 2.861, 8.945], [6.762, 2.72, 2.285], [1.172, 5.425, 0.11]]}}, "run_times": ["melt and quench on the learned potential PET-MAD-S 1.6 (with VASP's single points, to correct its pressure), 4 runs (100 to 101 atoms): 5,688 to 10,091 s each on 4 vCPUs (AMD EPYC, Intel Xeon).", "r²SCAN+rVV10 relaxation in VASP, 6 runs (100 to 101 atoms): 851 to 6,715 s each on 16 vCPUs (AMD EPYC, Intel Xeon).", "r²SCAN response to a field in VASP, 4 runs (100 to 101 atoms): 1,628 to 6,869 s each on 16 vCPUs (AMD EPYC, Intel Xeon).", "r²SCAN+rVV10 force constants in VASP, 4 runs (100 to 101 atoms): 1,047 to 2,248 s each on 16 vCPUs (AMD EPYC).", "r²SCAN+rVV10 elastic constants in VASP, 6 runs (100 to 101 atoms): 1,210 to 2,556 s each on 16 vCPUs (AMD EPYC, Intel Xeon).", "HSE06 levels in VASP, 4 runs (100 to 101 atoms): 325 to 494 s each on 16 vCPUs (AMD EPYC, Intel Xeon).", "r²SCAN optical spectrum in VASP, 4 runs (100 to 101 atoms): 743 to 1,425 s each on 16 vCPUs (AMD EPYC, Intel Xeon).", "melt and quench on the learned potential PET-MAD-S 1.6, 2 runs (101 atoms): 6,005 to 7,273 s each on 4 vCPUs (Intel Xeon).", "r²SCAN response to a field in VASP (again, by damped steps, as the Born charges had missed their sum rule) (101 atoms): 7,152 s on 16 vCPUs (AMD EPYC)."]}